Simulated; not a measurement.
{"property": "core-level binding energies and their shifts (XPS)", "surface": "bare Ru(0001)", "species": "NH2 (amino radical), adsorbed whole. Its N is bonded to 2 Ru of the surface.", "structure_from": "r²SCAN+rVV10 in our DFT code relaxed it, after a search with a learned potential. It's the lowest structure found in which the adsorbate stays whole, and its reactions, which may lead lower, weren't searched for. In that functional it lies at -3.27 eV from the clean slab and the free adsorbate.", "series": ["Core levels after adsorption of NHx on bare Ru(0001), changing the number of H", "Core levels after adsorption of the radicals CH3, NH2, OH and F on bare Ru(0001), changing the element", "Core levels after adsorption of NH2 on the close-packed faces of bare metals, changing the metal", "Core levels after adsorption of NH2 on the metals, nitrides and oxides that meet in selective deposition, changing the surface", "Core levels after adsorption of NH2 on Ru(0001), changing how the surface is ended"], "slab": "The slab was cut from the bulk crystal, with 4 atomic layers. The lowest 2 are held at the bulk's places. Here its cell has 64 Ru, N and 2 H in all, on 1.01 nm², which makes 0.99 of the added species per nm².", "definition": "A binding energy is the energy that takes one electron out of that atom's core shell, with the other electrons relaxed and the nuclei held, as in the main line of an X-ray photoelectron spectrum (XPS). It counts from the Fermi level. For a shift from a gas, the clean face's work function is added. A shift is this line less the other, so that a positive one is a higher binding energy. Its initial-state part is the change in the depth of the shell's Kohn–Sham level without a hole, and its final-state part is the rest, which is negative where the hole is better screened. Satellites, multiplets and vibrations are left out.", "method": "Plane-wave PAW DFT in VASP 6.6.1, in r²SCAN, RPBE and PBEsol, all on that one structure, with a cutoff of 450 eV, real-space projectors, Gaussian smearing of 0.15 eV, a shifted 3×3 mesh, and the Coulomb kernel cut off across the vacuum. The PAW files are Ru, N_GW and H. Each energy is the difference of two self-consistent total energies, with and without the hole (ΔSCF). The hole is spherical and has no spin, and the rest of the core is frozen. The runs have no spin. The electron goes to the Fermi level. Our own classical correction, for a charge and its mirror image with the calculated dipole, takes out the repulsion of the hole's periodic images. Charges are Bader's, from critic2, and count the hole's own. They're only a rough guide to a shift, since a hole makes its atom's basin swell, and the border between two atoms of one element moves easily. So a species' gain of Bader electrons overstates what the hole draws from the slab, most of all where its atom is bonded to the surface. A bond here is a distance within about 0.4 Å of the sum of two covalent radii.", "scale": "The calculation gives only differences, so each functional is made to match one measured line of each element, which no shift depends on: N 1s at 405.52 eV in NH3 gas (as given by Jana and Herbert, 2023); Ru 3d5/2 at 280 eV from the Fermi level in ruthenium (as given by the X-Ray Data Booklet).", "known_errors": "Our lab check was on faces of metals, clean and with atoms or small molecules. r²SCAN missed 19 measured shifts of the substrate's own top atoms by 0.07 eV on average, or 20% of their mean size (RPBE by 0.06 eV and PBEsol by 0.06 eV), and by 0.1 at most, and had the right sign in 15 of the 15 of 0.2 eV or more. It missed 34 binding energies by 0.20 eV on average, or 0.05% (RPBE by 0.26 eV and PBEsol by 0.27 eV), and by 0.7 at most. In a change of those from one species or surface to another it missed by 0.29 eV, or 23% of the changes' mean size. That met our own marks. On the molecules by which we chose the PAW files, r²SCAN's shifts differed on average from those of all-electron PySCF, whose whole core relaxes, by 0.04 eV for N (1%; 8 molecules; 0.02 eV in the final-state part alone) and 0.34 eV for Ru (5%; 3 molecules; 0.07 eV in the final-state part alone). In tests on Al, Cu or Ru, a line moved by 0.02 eV on average and 0.07 at most with the holes twice as far apart, at the same coverage (6 holes, in PBEsol); by 0.01 eV on average and 0.02 at most with a finer k-mesh (6 holes, in PBEsol); by 0.04 eV on average and 0.14 at most with a cutoff of 600 eV and exact projectors (6 holes, in r²SCAN). At the top of a tall species the holes' distance moved one by 0.11 eV. No thicker slab of a metal was tested. No shift of a surface species from a free molecule was checked against measurements, and such a one also has the error of the face's vacuum level. The lines are for this coverage, and include the field of the species in the other cells. In three PBEsol tests outside metals, a quarter of the coverage moved a line by 0.14 to 0.37 eV, or 14 to 27% of the species' change to the vacuum level. A line also depends on its structure: bonds 0.02 Å shorter moved one molecule's Hf 4f by 0.22 eV.", "substrate": {"about": "Its own lines are of a hole in a supercell of 96 atoms of the bulk crystal, at the slab's calculated lattice. The scales' crystals have lattices of their own, so even a pure metal's line can differ a little from the one that sets its scale.", "binding_energy_eV": {"Ru 3d5/2": {"r²SCAN": 279.99, "RPBE": 280.0, "PBEsol": 279.99}}, "clean_face's_work_function_eV": {"r²SCAN": 5.05, "RPBE": 4.87, "PBEsol": 5.17}, "work_function_with_the_species_in_r²SCAN_eV": 4.61}, "lines": [{"line": "N 1s", "atom": "N1", "which_is": "N in NH2, bonded to 2 H, and to 2 Ru of the surface", "atoms_like_it_with_itself": 1, "bond_lengths_ang": {"H": [1.02, 1.02], "surface Ru": [2.11, 2.11]}, "height_over_the_clean_face's_outermost_heavy_atom_ang": 1.7, "binding_energy_eV": {"r²SCAN": 397.99, "RPBE": 398.06, "PBEsol": 398.13}, "shifts": [{"from": "free NH3's N bonded to 3 H", "eV": {"r²SCAN": -2.48, "RPBE": -2.6, "PBEsol": -2.21}, "initial-state_part_in_r²SCAN_eV": 2.16, "final-state_part_in_r²SCAN_eV": -4.64}], "in_r²SCAN": {"bader_charge_without_and_with_the_hole_e": [-1.16, -1.23], "species'_gain_of_bader_electrons_with_the_hole": 0.61, "correction_for_the_hole's_images_already_included_eV": -0.01}}, {"line": "Ru 3d5/2", "atom": "Ru2", "which_is": "surface Ru bonded to 9 Ru, and to N of the species", "atoms_like_it_with_itself": 2, "bond_lengths_ang": {"Ru": "2.61 to 2.73", "species N": [2.11]}, "height_over_the_clean_face's_outermost_heavy_atom_ang": 0.1, "binding_energy_eV": {"r²SCAN": 279.83, "RPBE": 279.83, "PBEsol": 279.85}, "shifts": [{"from": "the substrate's own line", "eV": {"r²SCAN": -0.17, "RPBE": -0.16, "PBEsol": -0.15}, "initial-state_part_in_r²SCAN_eV": -0.11, "final-state_part_in_r²SCAN_eV": -0.06}], "in_r²SCAN": {"bader_charge_without_and_with_the_hole_e": [0.14, -0.16], "correction_for_the_hole's_images_already_included_eV": 0.0}}], "agreement_of_the_functionals": {"shifts_whose_sign_they_agree_on": 2, "shifts_whose_sign_they_disagree_on": 0, "their_mean_span": "0.20 eV, or 15% of the shifts' mean size"}, "clean_face's_top_atoms'_binding_energies_in_r²SCAN_eV": ["Ru bonded to 9 Ru, 0.0 Å deep: 279.65", "Ru bonded to 12 Ru, 2.0 Å deep: 280.16"], "structure": {"about": "In Å, with z along the outward normal. The atoms with lines are numbered, and the rest of the species and the slab's nearest atoms follow.", "cell_ang": [[10.788, 0.0, 0.0], [-5.394, 9.343, 0.0], [0.0, 0.0, 19.0]], "atoms": ["N1 0.00 0.00 0.00", "Ru2 1.31 0.06 -1.65", "H 0.00 -0.83 0.59", "H 0.00 0.81 0.61", "Ru -1.31 0.06 -1.65", "Ru 0.00 0.83 -3.76", "Ru 1.36 -1.49 -3.76", "Ru 2.71 0.84 -3.77", "Ru 0.00 -2.33 -1.74", "Ru 2.71 -2.28 -1.71", "Ru 0.00 2.45 -1.73", "Ru 4.04 0.06 -1.71", "Ru 2.70 2.41 -1.72"]}, "run_times": ["the ground state of a slab in VASP, in PBEsol and then RPBE and then r²SCAN (67 atoms): 927 s on 16 vCPUs (AMD EPYC).", "a core hole of a slab in VASP, in PBEsol and then RPBE and then r²SCAN, 2 runs (67 atoms): 1,316 to 1,916 s each on 16 vCPUs (AMD EPYC)."]}